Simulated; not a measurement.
{"formula": "Sc2Bi", "space_group": "I4/mmm", "property": "orbital make-up of the electronic states", "method": {"name": "r²SCAN, with Löwdin's projections of the states", "program": "our DFT code", "known_error": "In our tests on 61 crystals, our DFT code and VASP agreed within 0.05 eV on a centre and 1 point on a share nine times in ten, but another choice of orbitals often changes a share by 10 to 60% of itself, and typically moves a centre by 0.1 eV, or by 0.3 for an early metal's d and 0.7 for a metal's p."}, "notes": ["Our DFT code projects the states on free atoms' orbitals, made orthogonal by Löwdin's method, and our own script averages over energy, so counts and shares are approximate.", "A shell's centre is the mean energy of the middle 80% of its filled states, over all its element's atoms, and its marks are the means around their 10% and 90% points. Its count includes its share of the bonds, so a formally empty shell has one too.", "Energies are from the Fermi level, and states are counted down to −17 eV. A shell may have gaps between its marks, so its centre is a mean and needn't be a level. Weight in a distant band can pull a mark far out, and the centre too.", "Densities of states are of both spins, and are converged to about 5%, except beside narrow peaks and in dips. Those at the Fermi level are averaged over about 0.1 eV, so beside a steep edge they take in its tail.", "The rest of the states lies in shells that aren't named, such as most elements' outer s, or in no orbital, as between the atoms. Most metals' empty p shells aren't projected on, so their neighbours' counts and shares take in part of that weight.", "The d shell of Sc is wide enough to take in part of the neighbours' states, so its weight in the filled states and at the Fermi level can be too high.", "These states are calculated without spin–orbit coupling, which would split Bi 6p.", "The remaining notes are on the crystal's structure and ground state.", "r²SCAN can give a metal moments that are too large, or that the real one lacks, and can choose the wrong order."], "caution": "The crystal's structure or ground state is in some doubt; see the notes after the results.", "values": {"filled_shells": {"Sc 3d": {"electrons_per_atom": 1.9, "centre_eV": -1.47, "lower_mark_eV": -4.7, "upper_mark_eV": -0.2}, "Bi 6s": {"electrons_per_atom": 1.6, "centre_eV": -11.69, "lower_mark_eV": -12.1, "upper_mark_eV": -10.6}, "Bi 6p": {"electrons_per_atom": 4.0, "centre_eV": -3.3, "lower_mark_eV": -4.7, "upper_mark_eV": -2.1}}, "states_at_the_fermi_level_per_eV_per_atom": 0.7, "mean_states_per_eV_per_atom_in_ranges_from_the_fermi_level": {"−1.5 to 0 eV": 0.64, "−0.3 to 0 eV": 0.75, "0 to 0.3 eV": 0.71, "0 to 1.5 eV": 1.0}, "shares_at_the_fermi_level_percent": {"Sc 3d": 89, "Bi 6p": 3, "the rest": 8}, "states_at_the_fermi_level_per_eV_per_atom_of_its_element": {"Sc 3d": 0.94, "Bi 6s": 0.003, "Bi 6p": 0.061}}, "structure": {"cell": {"a": 4.334, "c": 15.874}, "sites": [["Sc", "4c", 0, 0.5, 0], ["Sc", "4e", 0, 0, 0.1703], ["Bi", "4e", 0, 0, 0.3593]], "relaxed_in": "r²SCAN", "starting_structure": "a calculated one from the Open Quantum Materials Database"}, "ground_state": {"method": "r²SCAN", "program": "our DFT code", "energy_above_hull_meV_per_atom": 29, "magnetic_order": "ferromagnetic"}, "notes_on_the_results": {"notes": ["Within 1.5 eV of the Fermi level the density of states, per eV and atom and averaged over about 0.1 eV, is highest (1.62) at the upper end of that range. Within 1.5 eV of the Fermi level it is lowest (0.39) at −1.15 eV.", "The remaining notes are on the crystal's structure and ground state.", "The crystal lies 29 meV per atom above another structure of this formula, one built by analogy with a form of Sc₂Sb, in space group P4/nmm."]}, "run_times": {"this_property": ["Our DFT code, r²SCAN single point with density of states (6 atoms, 9×9×9 k-mesh, 16×16×16 k-mesh for the density of states, spin-polarised): 61 s on 16 vCPUs (Intel Xeon)."]}}